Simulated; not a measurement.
{"formula": "Ag2HgI4", "space_group": "P-42m", "property": "infrared spectrum", "method": {"name": "r²SCAN+rVV10, from the harmonic vibrations at Γ and the Born charges, with the response to a field in r²SCAN", "program": "dft", "known_error": "In our tests of r²SCAN on 200 measured infrared and Raman lines of 41 crystals, half of the frequencies were within 1.6% and nine in ten within 7%, soft ones worst, but no intensity was compared with a measurement."}, "notes": ["By symmetry, the optical modes are 2A1 + B1, seen in Raman spectra alone; 3B2 + 5E, seen in both Raman and infrared spectra; and 2A2, seen in neither.", "Only a few kinds of bond are examined in naming a mode's motion, so it may also stretch others.", "The lines are at their harmonic, transverse frequencies. Stability away from Γ wasn't calculated. Intensities are areas, averaged over directions and for a mole of the formula as it's written. A relative one has the largest as 100, and is null where symmetry forbids the line. Brackets give the direction of the field that is absorbed. Only the main shares of the kinetic energy are given.", "The values leave out spin–orbit coupling.", "The remaining notes are on the crystal's structure and ground state.", "r²SCAN+rVV10 puts Cu's and Ag's filled d levels too high, so such a compound's gap is typically 1 to 2 eV too narrow, and can close.", "With spin–orbit coupling a gap in r²SCAN+rVV10 is usually too narrow, so it needn't be nearer the real one than the gap without."], "caution": "Some of these results are doubtful; see the notes after them.", "structure": {"cell": {"a": 6.369, "c": 6.322}, "sites": [["Ag", "2e", 0.5, 0, 0], ["Hg", "1b", 0.5, 0.5, 0.5], ["I", "4n", 0.2319, 0.2319, 0.2668]], "relaxed_in": "r²SCAN+rVV10", "starting_structure": "a calculated one from the Materials Project"}, "values": {"infrared_active_lines": 8, "strongest_line_cm-1": 105, "its_intensity_km_per_mol": 148, "total_intensity_km_per_mol": 351, "highest_polar_longitudinal_frequency_cm-1": 129, "lines": [{"frequency_cm-1": 20, "symmetry": "E (⊥ c)", "relative_intensity": 3, "raman_active": true, "kinetic_energy": "I 38%, Ag 34%, Hg 29%"}, {"frequency_cm-1": 24, "symmetry": "A2", "relative_intensity": null, "raman_active": false, "kinetic_energy": "Ag 60%, I 40%"}, {"frequency_cm-1": 31, "symmetry": "B2 (∥ c)", "relative_intensity": 6, "raman_active": true, "kinetic_energy": "Hg 50%, I 47%"}, {"frequency_cm-1": 32, "symmetry": "E (⊥ c)", "relative_intensity": 4, "raman_active": true, "kinetic_energy": "I 47%, Ag 45%"}, {"frequency_cm-1": 83, "symmetry": "A1", "relative_intensity": null, "raman_active": true, "kinetic_energy": "I 100%"}, {"frequency_cm-1": 101, "symmetry": "B2 (∥ c)", "relative_intensity": 72, "raman_active": true, "kinetic_energy": "Ag 52%, I 44%", "motion": "stretches Ag–I"}, {"frequency_cm-1": 103, "symmetry": "E (⊥ c)", "relative_intensity": 30, "raman_active": true, "kinetic_energy": "I 59%, Ag 41%", "motion": "stretches Ag–I"}, {"frequency_cm-1": 105, "symmetry": "B2 (∥ c)", "relative_intensity": 10, "raman_active": true, "kinetic_energy": "I 54%, Hg 25%, Ag 21%", "motion": "stretches Hg–I"}, {"frequency_cm-1": 105, "symmetry": "E (⊥ c)", "relative_intensity": 100, "raman_active": true, "kinetic_energy": "Ag 42%, I 35%, Hg 23%", "motion": "stretches Ag–I"}, {"frequency_cm-1": 113, "symmetry": "B1", "relative_intensity": null, "raman_active": true, "kinetic_energy": "I 100%", "motion": "stretches Ag–I"}, {"frequency_cm-1": 120, "symmetry": "A1", "relative_intensity": null, "raman_active": true, "kinetic_energy": "I 100%", "motion": "stretches Hg–I"}, {"frequency_cm-1": 125, "symmetry": "A2", "relative_intensity": null, "raman_active": false, "kinetic_energy": "I 60%, Ag 40%", "motion": "stretches Ag–I"}, {"frequency_cm-1": 125, "symmetry": "E (⊥ c)", "relative_intensity": 13, "raman_active": true, "kinetic_energy": "I 67%, Hg 19%", "motion": "stretches Hg–I and Ag–I"}]}, "ground_state": {"method": "r²SCAN+rVV10", "program": "dft", "energy_above_hull_meV_per_atom": 9, "magnetic_order": "none"}, "notes_on_the_results": {"notes": ["The Born charges, as means over directions and each element's atoms, are 1.20 for Ag, 2.58 for Hg and −1.25 for I. A line's dipole needn't follow from the mean Born charges, since their principal values run from −2.00 to −0.58 for I.", "The lowest vibration at Γ, at 20 cm⁻¹, is too near zero to tell whether the crystal would distort."]}, "run_times": {"this_property": ["r²SCAN+rVV10 finite-difference Γ-point phonons with their ground state (7 atoms, 5×5×5 k-mesh): 42 s on 16 vCPUs (AMD EPYC).", "r²SCAN+rVV10 finite-difference Γ-point phonons with their ground state (7 atoms, 360 k-points): 11 min on 4 vCPUs (Intel Xeon Platinum 8259CL).", "r²SCAN DFPT permittivity and Born charges with their ground state (7 atoms, 5×5×5 k-mesh, further k-points of its own for the field's response): 89 s on 4 vCPUs (Intel Xeon 6975P-C).", "Together these used 60 vCPU-minutes."]}}